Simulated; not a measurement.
{"formula": "Sr2(OH)2ICl", "space_group": "P3m1", "property": "electric field gradients and quadrupole couplings", "method": {"name": "r²SCAN", "program": "dft", "known_error": "In our tests on 74 crystals, 83 quadrupole couplings of various elements lay typically 10% from the measured ones, and within 25% four times in five, though small ones can be far off."}, "notes": ["The gradients are for atoms at rest. Vzz is the tensor's principal value of largest size. A coupling is the size of eQVzz/h, for the isotope's tabulated quadrupole moment Q (Stone, IAEA, INDC(NDS)-0833, 2021). A site's number counts its element's sites in the structure's order.", "Spin–orbit coupling is left out, which can move the gradients at and beside I. In our tests it moved some heavy elements' by next to nothing, and Bi's in Bi₂Se₃ by over half.", "Our tests had no ²H. Where water or a CH₃, NH₃ or NH₄ group turns, a measured coupling is an average, and can be far smaller.", "The remaining notes are on the crystal's structure and ground state.", "The gap in r²SCAN is typically 20 to 30% too narrow, by our tests.", "With spin–orbit coupling a gap in r²SCAN is usually too narrow, so it needn't be nearer the real one than the gap without."], "values": {"sites": {"Sr1": {"Vzz_1e21_V_per_m2": 8.39, "asymmetry": 0.0, "isotope": "87Sr", "quadrupole_coupling_size_MHz": 61.9, "highest_NQR_line_MHz": 10.3}, "Sr2": {"Vzz_1e21_V_per_m2": 5.83, "asymmetry": 0.0, "isotope": "87Sr", "quadrupole_coupling_size_MHz": 43.0, "highest_NQR_line_MHz": 7.16}, "O1": {"Vzz_1e21_V_per_m2": 12.6, "asymmetry": 0.0, "isotope": "17O", "quadrupole_coupling_size_MHz": 7.78, "highest_NQR_line_MHz": 2.33}, "O2": {"Vzz_1e21_V_per_m2": 12.4, "asymmetry": 0.0, "isotope": "17O", "quadrupole_coupling_size_MHz": 7.65, "highest_NQR_line_MHz": 2.3}, "H1": {"Vzz_1e21_V_per_m2": 4.41, "asymmetry": 0.0, "isotope": "2H", "quadrupole_coupling_size_MHz": 0.305, "highest_NQR_line_MHz": 0.229}, "H2": {"Vzz_1e21_V_per_m2": 4.3, "asymmetry": 0.0, "isotope": "2H", "quadrupole_coupling_size_MHz": 0.297, "highest_NQR_line_MHz": 0.223}, "I": {"Vzz_1e21_V_per_m2": 15.0, "asymmetry": 0.0, "isotope": "127I", "quadrupole_coupling_size_MHz": 249, "highest_NQR_line_MHz": 74.7}, "Cl": {"Vzz_1e21_V_per_m2": 1.0, "asymmetry": 0.0, "Vzz_axis": "along c (towards a neighbouring Sr)", "isotope": "35Cl", "quadrupole_coupling_size_MHz": 1.97, "highest_NQR_line_MHz": 0.984}}}, "structure": {"cell": {"a": 4.219, "c": 10.709}, "sites": [["Sr", "1a", 0, 0, 0], ["Sr", "1b", "1/3", "2/3", 0.459], ["O", "1c", "2/3", "1/3", 0.4019], ["O", "1c", "2/3", "1/3", 0.9421], ["H", "1c", "2/3", "1/3", 0.3116], ["H", "1c", "2/3", "1/3", 0.8517], ["I", "1a", 0, 0, 0.6765], ["Cl", "1b", "1/3", "2/3", 0.1727]], "relaxed_in": "r²SCAN", "starting_structure": "a calculated one from the Open Quantum Materials Database"}, "ground_state": {"method": "r²SCAN", "program": "dft", "energy_above_hull_meV_per_atom": 15, "magnetic_order": "none"}, "notes_on_the_results": {"notes": ["By Löwdin's projections, Cl's p orbital along the axis of Vzz holds 1.82 electrons, and the two across it 1.85 each on average. These counts move charge from anions to cations, so they compare only between sites with like neighbours, and to about 0.03 electron. In our tests an imbalance of under 0.2 electron followed the gradient poorly."]}, "run_times": {"this_property": ["r²SCAN single point with electric field gradients (8 atoms, 243 k-points): 9 s on 4 vCPUs (Intel Xeon).", "r²SCAN single point (8 atoms, 243 k-points): 18 s on 4 vCPUs (Intel Xeon).", "Together these used 1.8 vCPU-minutes."]}}